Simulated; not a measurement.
{"formula": "Co2MnTe6", "space_group": "C2/m", "property": "band gap", "method": {"name": "HSE06, without phonons or spin–orbit coupling", "program": "dft", "known_error": "In our tests HSE06 left no gap in two magnets that are measured to have one of about 1 eV or more."}, "notes": ["The calculation keeps the crystal's symmetry, so it could miss a gap that needs orbitals or charges to order, or atoms to pair.", "The remaining notes are on the crystal's structure and ground state.", "r²SCAN+rVV10 can give a metal moments that are too large, or that the real one lacks, and can choose the wrong order."], "caution": "The crystal's structure or ground state is in some doubt; see the notes after the results.", "values": {"band_gap_eV": 0.0}, "structure": {"cell": {"a": 12.409, "b": 3.74, "c": 10.569, "beta": 115.77}, "sites": [["Co", "4i", 0.3373, 0, 0.6696], ["Mn", "2a", 0, 0, 0], ["Te", "4i", 0.0088, 0, 0.2577], ["Te", "4i", 0.3175, 0, 0.4205], ["Te", "4i", 0.3309, 0, 0.9069]], "relaxed_in": "r²SCAN+rVV10", "starting_structure": "a calculated one from the Alexandria database"}, "ground_state": {"method": "r²SCAN+rVV10", "program": "dft", "energy_above_hull_meV_per_atom": 44, "band_gap_eV": 0.0, "band_gap_with_spin_orbit_eV": 0.0, "magnetic_order": "ferromagnetic", "kind_of_order_is_decided_in_this_method": false}, "notes_on_the_results": {"notes": ["Neither spin has a gap at the Fermi level in HSE06.", "The remaining notes are on the crystal's structure and ground state.", "Started from a learned potential's guess instead, DFT relaxes the crystal into another form, with space group C2/m and 23.81 Å³ per atom, which is 14 meV per atom lower, and which the energy above the hull doesn't count.", "The magnetic order is undecided, since the lowest states are too close to rank with confidence."]}, "run_times": {"this_property": ["HSE06 single point with band energies (9 atoms, 100 k-points, bands at 9 k-points, spin-polarised): 1.8 min on 16 vCPUs (AMD EPYC).", "HSE06 single point with band energies (9 atoms, 100 k-points, bands at 9 k-points, spin-polarised): 60 s on 32 vCPUs (AMD EPYC).", "PBEsol+U single point, 6 runs (9 atoms, 16 k-points, spin-polarised): 8 to 16 s each on 4 vCPUs (AMD EPYC), summing to 76 s.", "PBEsol+U search for the lowest filling of the orbitals (9 atoms, 16 k-points, spin-polarised, light settings): 30 s on 4 vCPUs (AMD EPYC).", "Together these used 68 vCPU-minutes."]}}